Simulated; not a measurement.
{"formula": "Bi2MgO6", "space_group": "P4_2/mnm", "property": "self-trapping of a carrier as a small polaron", "of": {"carrier": "hole"}, "method": {"name": "r²SCAN supercell at one k-point, searched from several distortions in PBEsol, with the carrier's self-interaction avoided by taking its energy from an orbital of the distorted, neutral cell and its forces from a run with a twentieth of it, and corrected for the cell's size", "program": "VASP 6.6.1, with our DFT code for the permittivities, and pydefect 0.10.1 for the correction", "known_error": "In 34 cases in oxides and halides, of which only three were free holes, it agreed with measurement on whether a carrier traps itself."}, "notes": ["A starting distortion around a single atom was calculated for O, and for no other element.", "The values leave out spin–orbit coupling.", "The remaining notes are on the crystal's structure and ground state.", "The ground state's two gaps alone don't show whether spin–orbit coupling has inverted the bands."], "caution": "Some of these results are doubtful; see the notes after them.", "values": {"trapping_energy_eV": 0.0}, "structure": {"cell": {"a": 4.843, "c": 9.762}, "sites": [["Bi", "4e", 0, 0, 0.333], ["Mg", "2a", 0, 0, 0], ["O", "4f", 0.3035, 0.3035, 0], ["O", "8j", 0.3075, 0.3075, 0.3344]], "relaxed_in": "r²SCAN", "starting_structure": "a calculated one from the Materials Project"}, "ground_state": {"method": "r²SCAN", "program": "our DFT code", "energy_above_hull_meV_per_atom": 14, "magnetic_order": "none"}, "notes_on_the_results": {"notes": ["The supercell has 72 atoms, and its images lie 9.7 Å apart. In that cell, at one mean-value k-point, away from Γ, VASP relaxed four starting distortions with PBEsol, and then with r²SCAN the lowest that stayed localised and the likeliest that didn't. In r²SCAN, at that k-point, the undistorted cell's highest filled orbital is 100% on O, counting only what lies within spheres about the atoms.", "No self-trapped hole was found. Held on a single O (one with 2 Bi and 1 Mg neighbours), it costs 0.04 eV more than a free hole at the valence-band top, and is on the verge of spreading out. So the trapping energy is given as 0, though that cost is within this method's error. A large polaron, wider than the cell, isn't ruled out.", "The remaining notes are on the crystal's structure and ground state.", "In r²SCAN, a gap as narrow as this crystal's is often half the real one, or less."]}, "run_times": {"this_property": ["Our DFT code, r²SCAN DFPT permittivity and Born charges with their ground state (18 atoms, 75 k-points): 2.5 min on 16 vCPUs (AMD EPYC).", "Our DFT code, r²SCAN DFPT Γ-point phonons with their ground state (18 atoms, 75 k-points): 15 min on 16 vCPUs (AMD EPYC).", "pydefect, finite-size charge corrections, 6 runs: 3 to 4 s each on 4 vCPUs, summing to 22 s."]}}